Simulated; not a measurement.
{"formula": "KAlF4", "space_group": "P4/mbm", "property": "band gap under pressure", "method": {"name": "r²SCAN, from cells of slightly less and more volume with the shape and atoms relaxed, at 0 K", "program": "dft", "known_error": "In our tests of r²SCAN on nine mostly stiff crystals without moments, the gap's dE/d ln V was on average 1.0 eV from the measured one and its dE/dP 7 meV per GPa, though a soft crystal's error per GPa can be many times that."}, "notes": ["The remaining notes are on the crystal's structure and ground state.", "The gap of a halide in r²SCAN is typically 25 to 35% too narrow, by our tests."], "caution": "Some of these results are doubtful; see the notes after them.", "values": {"gap_slope_with_pressure_meV_per_GPa": 111, "gap_slope_with_log_volume_eV": -6.2, "least_direct_gap_slope_with_log_volume_eV": -6.17, "hydrostatic_bulk_modulus_GPa": 55.7}, "structure": {"cell": {"a": 5.023, "c": 6.17}, "sites": [["K", "2c", 0, 0.5, 0.5], ["Al", "2a", 0, 0, 0], ["F", "4e", 0, 0, 0.2866], ["F", "4g", 0.1942, 0.6942, 0]], "relaxed_in": "r²SCAN", "starting_structure": "a measured one from the Crystallography Open Database"}, "ground_state": {"method": "r²SCAN", "program": "dft", "energy_above_hull_meV_per_atom": 0, "band_gap_eV": 8.18, "magnetic_order": "none"}, "notes_on_the_results": {"notes": ["With 2% less and more volume (steps of 0.02 in ln V), and the shape and atoms relaxed, the pressure changes by +1.18 and −1.04 GPa, which is a bulk modulus of 55.7 GPa. Each 1% of volume changes a by 0.31% and c by 0.38%.", "The r²SCAN gap changes by +125 meV when squeezed and by −123 meV when stretched, so dE/d ln V is −6.20 eV and dE/dP is 111.2 meV per GPa.", "The least direct gap changes by +124 meV when squeezed and by −122 meV when stretched, so its dE/d ln V is −6.17 eV and its dE/dP is 110.7 meV per GPa.", "Its elastic constants didn't settle whether the structure is mechanically stable, and these results are for it with its symmetry kept."]}, "run_times": {"this_property": ["r²SCAN relaxation in a fixed cell, 5 runs (12 atoms, 256 k-points): from 5 s (1 step) to 14 s (4 steps) on 16 vCPUs, summing to 44 s.", "r²SCAN single point with band energies, 3 runs (12 atoms, 64 k-points, bands at 33 k-points): 9 to 10 s each on 4 vCPUs (AMD EPYC), summing to 29 s.", "Together these used 14 vCPU-minutes."]}}